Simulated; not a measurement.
{"formula": "GaHfTa2N2", "space_group": "P6_3/mmc", "property": "band gap", "method": {"name": "HSE06, without phonons or spin–orbit coupling, but for the values that name the coupling", "program": "dft", "known_error": "In our tests HSE06 closed several narrow gaps, of up to 0.3 eV, and an optical one of 0.75 eV. A zero can also be false where the real crystal has a lower symmetry."}, "notes": ["The calculation keeps the crystal's symmetry, so it could miss a gap that needs orbitals or charges to order, or atoms to pair."], "structure": {"cell": {"a": 3.081, "c": 19.124}, "sites": [["Ga", "2b", 0, 0, 0.25], ["Hf", "2a", 0, 0, 0], ["Ta", "4f", "1/3", "2/3", 0.1365], ["N", "4f", "1/3", "2/3", 0.5684]], "relaxed_in": "r²SCAN", "starting_structure": "a calculated one, made by putting other elements into a structure from the Materials Project or the Crystallography Open Database and relaxing it with the learned potential PET-OMat"}, "values": {"band_gap_eV": 0.0, "band_gap_with_spin_orbit_eV": 0.0}, "ground_state": {"method": "r²SCAN", "program": "dft", "energy_above_hull_meV_per_atom": 120, "band_gap_eV": 0.0, "band_gap_with_spin_orbit_eV": 0.0, "magnetic_order": "none"}, "notes_on_the_results": {"notes": ["When HSE06 is made self-consistent with spin–orbit coupling, there is still no gap."]}, "run_times": {"this_property": ["HSE06 single point with band energies (12 atoms, 162 k-points, bands at 7 k-points): 2.0 min on 16 vCPUs (AMD EPYC).", "HSE06 single point (12 atoms, 162 k-points): 30 s on 16 vCPUs (AMD EPYC).", "r²SCAN+SOC single point with band energies (12 atoms, 242 k-points, with a search for the band edges over many further k-points): 23 s on 16 vCPUs (Intel Xeon).", "HSE06+SOC single point with band energies (12 atoms, 162 k-points, bands at 2 k-points): 5.1 min on 32 vCPUs (Intel Xeon).", "Together these used 3.5 vCPU-hours."]}}